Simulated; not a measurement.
{"formula": "Mo2Zn9Al3", "space_group": "P-3m1", "property": "orbital make-up of the electronic states", "method": {"name": "r²SCAN, with Löwdin's projections of the states", "program": "our DFT code", "known_error": "In our tests on 61 crystals, our DFT code and VASP agreed within 0.05 eV on a centre and 1 point on a share nine times in ten, but another choice of orbitals often changes a share by 10 to 60% of itself, and typically moves a centre by 0.1 eV, or by 0.3 for an early metal's d and 0.7 for a metal's p."}, "notes": ["Our DFT code projects the states on free atoms' orbitals, made orthogonal by Löwdin's method, and our own script averages over energy, so counts and shares are approximate.", "A shell's centre is the mean energy of the middle 80% of its filled states, over all its element's atoms, and its marks are the means around their 10% and 90% points. Its count includes its share of the bonds, so a formally empty shell has one too.", "In our tests against measurement (in arXiv:1505.05245 and arXiv:2007.11150), r²SCAN put the d states of Zn and Cd 1.6 to 3.2 eV too high.", "Energies are from the Fermi level, and states are counted down to −17 eV. A shell may have gaps between its marks, so its centre is a mean and needn't be a level. Weight in a distant band can pull a mark far out, and the centre too.", "Densities of states are of both spins, and are converged to about 5%, except beside narrow peaks and in dips. Those at the Fermi level are averaged over about 0.1 eV, so beside a steep edge they take in its tail.", "The rest of the states lies in shells that aren't named, such as most elements' outer s, or in no orbital, as between the atoms. Most metals' empty p shells aren't projected on, so their neighbours' counts and shares take in part of that weight."], "values": {"filled_shells": {"Mo 4d": {"electrons_per_atom": 6.2, "centre_eV": -2.33, "lower_mark_eV": -5.5, "upper_mark_eV": -1.3}, "Zn 3d": {"electrons_per_atom": 10.0, "centre_eV": -7.72, "lower_mark_eV": -8.3, "upper_mark_eV": -7.2}, "Al 3p": {"electrons_per_atom": 2.5, "centre_eV": -4.13, "lower_mark_eV": -8.3, "upper_mark_eV": -1.3}}, "states_at_the_fermi_level_per_eV_per_atom": 0.26, "mean_states_per_eV_per_atom_in_ranges_from_the_fermi_level": {"−1.5 to 0 eV": 0.22, "−0.3 to 0 eV": 0.21, "0 to 0.3 eV": 0.31, "0 to 1.5 eV": 0.4}, "shares_at_the_fermi_level_percent": {"Mo 4d": 33, "Al 3p": 27, "Zn 3d": 2, "the rest": 39}, "states_at_the_fermi_level_per_eV_per_atom_of_its_element": {"Mo 4d": 0.59, "Zn 3d": 0.007, "Al 3p": 0.32}}, "structure": {"cell": {"a": 5.428, "c": 8.695}, "sites": [["Mo", "2d", "1/3", "2/3", 0.2591], ["Zn", "3e", 0.5, 0, 0], ["Zn", "6i", 0.1606, 0.8394, 0.7569], ["Al", "3f", 0.5, 0, 0.5]], "relaxed_in": "r²SCAN", "starting_structure": "a calculated one, made by putting other elements into a structure from the Materials Project or the Crystallography Open Database and relaxing it with the learned potential PET-OMat"}, "ground_state": {"method": "r²SCAN", "program": "our DFT code", "energy_above_hull_meV_per_atom": 31, "magnetic_order": "none"}, "notes_on_the_results": {"notes": ["Within 1.5 eV of the Fermi level the density of states, per eV and atom and averaged over about 0.1 eV, is highest (1.15) at the lower end of that range. Within 1.5 eV of the Fermi level it is lowest (0.12) at −1.25 eV."]}, "run_times": {"this_property": ["Our DFT code, r²SCAN single point with density of states (14 atoms, 256 k-points, 1,568-point k-mesh for the density of states): 19 s on 16 vCPUs (AMD EPYC)."]}}